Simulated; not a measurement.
{"formula": "NdN", "space_group": "Fm-3m", "property": "effective masses", "method": {"name": "r²SCAN without spin–orbit coupling or phonons, as the bare bands' conductivity masses, averaged over each edge's carriers at 300 K", "program": "Our DFT code and BoltzTraP2 26.3.1"}, "notes": ["The distance to the next band is the least at one k-point, among the states within 0.1 eV of the edge.", "Real 4f levels, which are left out, can lie within the gap, and then take the place of a band edge.", "The remaining notes are on the crystal's structure and ground state.", "Nd is calculated as trivalent, with its 4f electrons held in the core, so their moment and levels are left out. Its PAW file is pslibrary's, regenerated with an added f projector that was set by agreement with VASP."], "caution": "Some of these results are doubtful; see the notes after them.", "values": {"electron_mass_mₑ": 0.11, "electron_density_of_states_mass_mₑ": 0.37, "effective_density_of_conduction_states_at_300_K_per_cm3": 5.6e+18, "conduction_bottom_at": "X", "distance_to_the_next_conduction_band_eV": "over 5", "hole_mass_mₑ": 0.43, "hole_density_of_states_mass_mₑ": 1.3, "effective_density_of_valence_states_at_300_K_per_cm3": 3.6e+19, "valence_top_at": "Γ", "distance_to_the_next_valence_band_eV": 0.0}, "structure": {"cell": {"a": 5.156}, "sites": [["Nd", "4a", 0, 0, 0], ["N", "4b", 0.5, 0.5, 0.5]], "relaxed_in": "r²SCAN", "starting_structure": "a measured one from the Crystallography Open Database"}, "ground_state": {"method": "r²SCAN", "program": "our DFT code", "energy_above_hull_meV_per_atom": 0, "magnetic_order_without_4f_moments": "none"}, "notes_on_the_results": {"notes": ["Electrons, whose edge lies at X: 0.11 mₑ in all directions. Their density-of-states mass, with all bands and valleys, is 0.37 mₑ. At the edge's own wavevector, the next band lies 6.70 eV higher. Among the states within 0.1 eV of the edge, that vertical distance falls to about 6.50 eV.", "Three bands meet at the valence top.", "The gap of these bands, 0.12 eV, is well under HSE06's, 0.58, so a light band's mass is probably too light.", "The remaining notes are on the crystal's structure and ground state.", "In r²SCAN, a gap as narrow as this crystal's is often half the real one, or less."], "on_the_method": {"known_error": "These bands' gap is far from HSE06's, which our tests don't cover, and a light band's mass can then be off by a factor of two or more."}}, "run_times": {"this_property": ["Our DFT code, r²SCAN single point with band energies, 6 runs (2 atoms, 9×9×9 k-mesh): from 4 s (bands at 208 k-points) to 7 s (bands at 320 k-points) on 4 vCPUs (AMD EPYC), summing to 33 s.", "BoltzTraP2, band interpolation and Boltzmann transport (2 atoms, 4 bands, 576 irreducible k-points): 53 s on 4 vCPUs (Intel Xeon).", "Together these used 5.7 vCPU-minutes."]}}